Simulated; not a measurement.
{"formula": "MnFeTe4", "space_group": "P2/m", "property": "magnetocrystalline anisotropy and orbital moments", "method": {"name": "r²SCAN with spin–orbit coupling, in the projected form, by second variation, summed by tetrahedra, without the spins' canting", "program": "dft", "known_error": "On 20 ferromagnetic metals in our tests, given their measured structures and orders, it had the measured easy direction for 16 and the anisotropy constant within a factor of two for 10, but another order can reverse its sign. r²SCAN has no unique form for spins that can tilt. On 60 random magnets with small cells, in the DFT code but with smearing, older PAW data and coarser k-meshes, the spin–orbit part in its multicollinear form, which we trust less, differed from the projected form's by a median of 21%, and had the other sign for 6."}, "notes": ["The anisotropy field is 2K/M, the magnetic hardness is √(K/μ₀M²), and the bound on the energy product is for a coercivity as large as that field.", "The anisotropy is for 0 K, and includes the dipolar energy. We haven't tested the orbital moments against measurements.", "An element's sites are numbered as they come in the structure.", "The remaining notes are on the crystal's structure and ground state.", "r²SCAN+rVV10 can give a metal moments that are too large, or that the real one lacks, and can choose the wrong order."], "structure": {"cell": {"a": 5.813, "b": 3.948, "c": 6.649, "beta": 89.67}, "sites": [["Mn", "1a", 0, 0, 0], ["Fe", "1f", 0, 0.5, 0.5], ["Te", "2m", 0.2464, 0, 0.342], ["Te", "2n", 0.2582, 0.5, 0.8301]], "relaxed_in": "r²SCAN+rVV10", "starting_structure": "a calculated one from the Alexandria database"}, "values": {"anisotropy_constant_MJ_per_m3": 4.21, "anisotropy_energy_meV_per_magnetic_atom": 2.0, "easy_axis": "[1 0 −0.15]", "hard_axis": "[0.19 0 1]", "direction_is_clear_of_the_k_point_error": true, "anisotropy_field_T": 25, "magnetic_hardness_parameter": 5.51, "bound_on_the_energy_product_kJ_per_m3": 35, "spin_magnetisation_T": 0.42, "orbital_moments_μB": {"spins along [1 0 −0.15]": {"Mn": 0.061, "Fe": 0.117, "Te1": 0.033, "Te2": 0.034}, "spins along b": {"Mn": 0.056, "Fe": 0.12, "Te1": 0.027, "Te2": 0.027}}}, "ground_state": {"method": "r²SCAN+rVV10", "program": "dft", "energy_above_hull_meV_per_atom": 48, "magnetic_order": "ferromagnetic"}, "notes_on_the_results": {"notes": ["Spin–orbit coupling is added to the collinear state by second variation. In r²SCAN the spin moments within atomic spheres are Mn 3.67, Fe 2.60, Te1 −0.16, Te2 −0.14 μB. The magnetic atoms are taken to be those of Mn and Fe.", "The easiest direction is [1 0 −0.15]. Spins along b cost 2.00 meV per magnetic atom more, and along [0.19 0 1], the hardest, 2.21. The barrier between the first two is K = 4.21 MJ/m³, to within about 0.16 from the k-points and how they are summed.", "In meV per magnetic atom, the energy along b less that along [1 0 −0.15] is made of +1.96 from spin–orbit coupling in second variation with smearing, +0.07 from removing the smearing and −0.03 from the dipolar fields between the atoms (without a sample's shape). Half the change in each element's spin–orbit energy is Mn +0.06, Fe +0.09, Te +1.61. That splits what two elements cause together equally between them, and would add up to the first part if second order were exact.", "Orbital moments are means over a site's atoms, projected on orthogonalised (Löwdin) atomic orbitals, in second variation, and positive where parallel to the atom's spin.", "The dipolar part is summed over the spin density of the run without spin–orbit coupling. It leaves out each atom's field on itself, taking an atom to be all the points that lie nearest to it.", "In its projected form, r²SCAN sees the spin density only along the direction that is being tested, so a tilt of the spins away from that direction has no exchange field. Symmetry lets the spins cant when they lie along some of these directions. The projected form leaves out the energy of that canting, which can exceed the whole anisotropy, and reverse its sign.", "The finest k-mesh has 2,400 points. The directions' energies are summed on it by tetrahedra, which have no smearing but converge more slowly with the k-mesh. The density, the spin and orbital moments and the elements' shares have a Gaussian smearing of 0.1 eV. The PAW data and the cutoff, of 561 eV, are the defaults of the DFT code."]}, "run_times": {"this_property": ["r²SCAN single point (6 atoms, 300 k-points, spin-polarised): 3.0 min on 4 vCPUs (Intel Xeon).", "NumPy and SciPy, dipolar sum over the spin density: 9 s on 4 vCPUs (Intel Xeon).", "r²SCAN single point with force-theorem magnetic anisotropy, continued from the converged state (6 atoms, 300 k-points, 2,400-point k-mesh for the non-self-consistent bands, spin-polarised): 10 min on 4 vCPUs (Intel Xeon).", "Together these used 53 vCPU-minutes."]}}